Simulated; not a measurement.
{"formula": "TlMg2In2Cl7", "space_group": "C2/m", "property": "band gap", "method": {"name": "HSE06, without phonons or spin–orbit coupling, but for the values that name the coupling", "program": "dft", "known_error": "In our tests on 150 semiconductors to which it gave 1 to 4 eV, HSE06 missed the measured gap by 0.3 eV on average, and was up to about 1 eV too narrow in ionic ones."}, "notes": ["The change that spin–orbit coupling makes to the gap is from HSE06 made self-consistent with it.", "In our tests on five halides of Tl or Pb, HSE06's gap with the coupling was 0.4 to 1.0 eV narrower than the measured one.", "Coordinates of k are in the reciprocal axes of the conventional cell."], "structure": {"cell": {"a": 6.991, "b": 6.967, "c": 12.993, "beta": 100.86}, "sites": [["Tl", "2a", 0, 0, 0], ["Mg", "4i", 0.4289, 0, 0.8037], ["In", "4i", 0.182, 0, 0.3716], ["Cl", "2b", 0, 0.5, 0], ["Cl", "4i", 0.3783, 0, 0.6118], ["Cl", "8j", 0.1855, 0.2519, 0.809]], "relaxed_in": "r²SCAN+rVV10", "starting_structure": "a calculated one from the Alexandria database"}, "values": {"band_gap_eV": 4.0, "gap_type": "indirect, but nearly direct", "valence_top_at": "zone-boundary point k = (0.5, 0.5, 0)", "conduction_bottom_at": "zone-boundary point k = (0.5, 0.5, −0.5)", "least_direct_gap_eV": 4.01, "least_direct_gap_at": "zone-boundary point k = (0.5, 0.5, −0.5)", "band_gap_with_spin_orbit_eV": 3.9, "least_direct_gap_with_spin_orbit_eV": 3.91}, "ground_state": {"method": "r²SCAN+rVV10", "program": "dft", "energy_above_hull_meV_per_atom": 29, "band_gap_eV": 3.44, "band_gap_with_spin_orbit_eV": 3.32, "magnetic_order": "none"}, "notes_on_the_results": {"notes": ["At their nearest, the two edges' k-points lie 0.25 Å⁻¹ apart."]}, "run_times": {"this_property": ["HSE06 single point with band energies, 2 runs (12 atoms): 6 s (16 k-points, bands at 1 k-point) and 9 s (18 k-points, bands at 3 k-points) on 16 vCPUs.", "HSE06+SOC single point with band energies (12 atoms, 16 k-points, bands at 1 k-point): 67 s on 16 vCPUs (Intel Xeon).", "Together these used 22 vCPU-minutes."]}}